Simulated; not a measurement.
{"formula": "Ti2CoRhBi2", "space_group": "Pm", "property": "orbital make-up of the electronic states", "method": {"name": "r²SCAN, with Löwdin's projections of the states", "program": "our DFT code", "known_error": "In our tests on 61 crystals, our DFT code and VASP agreed within 0.05 eV on a centre and 1 point on a share nine times in ten, but another choice of orbitals often changes a share by 10 to 60% of itself, and typically moves a centre by 0.1 eV, or by 0.3 for an early metal's d and 0.7 for a metal's p."}, "notes": ["Our DFT code projects the states on free atoms' orbitals, made orthogonal by Löwdin's method, and our own script averages over energy, so counts and shares are approximate.", "A shell's centre is the mean energy of the middle 80% of its filled states, over all its element's atoms, and its marks are the means around their 10% and 90% points. Its count includes its share of the bonds, so a formally empty shell has one too.", "Energies are from the valence-band top, and states are counted down to −12 eV, or −17 for Ti 3d, Bi 6s and Bi 6p. A shell may have gaps between its marks, so its centre is a mean and needn't be a level. Weight in a distant band can pull a mark far out, and the centre too.", "The shares of the highest filled and the lowest empty state are means over any states that are degenerate with them. Those within 0.3 eV can differ, since a flatter band nearby can outweigh that state.", "The rest of the states lies in shells that aren't named, such as most elements' outer s, or in no orbital, as between the atoms. Most metals' empty p shells aren't projected on, so their neighbours' counts and shares take in part of that weight.", "These states are calculated without spin–orbit coupling, which would split Bi 6p.", "The remaining notes are on the crystal's structure and ground state.", "r²SCAN puts the magnetic metals Cr, Fe and Co too low in energy beside many of their compounds, so one that has been made can seem unstable, most of all where that element is among its competing phases."], "caution": "The crystal's structure or ground state is in some doubt; see the notes after the results.", "values": {"filled_shells": {"Ti 3d": {"electrons_per_atom": 2.8, "centre_eV": -1.66, "lower_mark_eV": -4.2, "upper_mark_eV": -0.4}, "Co 3d": {"electrons_per_atom": 8.1, "centre_eV": -1.53, "lower_mark_eV": -2.9, "upper_mark_eV": -0.7}, "Rh 4d": {"electrons_per_atom": 8.4, "centre_eV": -2.84, "lower_mark_eV": -4.4, "upper_mark_eV": -1.5}, "Bi 6s": {"electrons_per_atom": 1.6, "centre_eV": -11.59, "lower_mark_eV": -12.2, "upper_mark_eV": -8.8}, "Bi 6p": {"electrons_per_atom": 3.7, "centre_eV": -3.46, "lower_mark_eV": -5.3, "upper_mark_eV": -0.9}}, "shares_within_0.3_eV_of_the_valence_band_top_percent": {"Ti 3d": 71, "Bi 6p": 12, "Co 3d": 8, "Rh 4d": 3, "the rest": 5}, "shares_within_0.3_eV_of_the_conduction_band_bottom_percent": {"Ti 3d": 56, "Co 3d": 26, "Bi 6p": 9, "Rh 4d": 7, "the rest": 2}, "shares_of_the_highest_filled_state_percent": {"Ti 3d": 82, "Bi 6p": 7, "Co 3d": 4, "Rh 4d": 1, "the rest": 6}, "shares_of_the_lowest_empty_state_percent": {"Ti 3d": 44, "Co 3d": 35, "Bi 6p": 9, "Rh 4d": 9, "the rest": 1}}, "structure": {"cell": {"a": 7.491, "b": 4.314, "c": 14.355, "beta": 99.86}, "sites": [["Ti", "1a", 0, 0, 0], ["Ti", "1a", 0.2445, 0, 0.7494], ["Ti", "1a", 0.4931, 0, 0.4921], ["Ti", "1a", 0.7522, 0, 0.2503], ["Ti", "1b", 0.245, 0.5, 0.2503], ["Ti", "1b", 0.493, 0.5, 0.9996], ["Ti", "1b", 0.7464, 0.5, 0.7482], ["Ti", "1b", 0.9956, 0.5, 0.4913], ["Co", "1a", 0.0605, 0, 0.1883], ["Co", "1a", 0.3059, 0, 0.9374], ["Co", "1a", 0.81, 0, 0.4307], ["Co", "1b", 0.306, 0.5, 0.4305], ["Rh", "1a", 0.5578, 0, 0.6844], ["Rh", "1b", 0.0579, 0.5, 0.6856], ["Rh", "1b", 0.5604, 0.5, 0.1867], ["Rh", "1b", 0.8104, 0.5, 0.9371], ["Bi", "1a", 0.1223, 0, 0.3717], ["Bi", "1a", 0.3617, 0, 0.1216], ["Bi", "1a", 0.6105, 0, 0.8753], ["Bi", "1a", 0.868, 0, 0.6137], ["Bi", "1b", 0.131, 0.5, 0.8765], ["Bi", "1b", 0.367, 0.5, 0.6139], ["Bi", "1b", 0.6229, 0.5, 0.3768], ["Bi", "1b", 0.8832, 0.5, 0.1278]], "relaxed_in": "r²SCAN", "starting_structure": "a calculated one from the Open Quantum Materials Database"}, "ground_state": {"method": "r²SCAN", "program": "our DFT code", "energy_above_hull_meV_per_atom": 10, "magnetic_order": "none"}, "notes_on_the_results": {"notes": ["The remaining notes are on the crystal's structure and ground state.", "The ground state's band edges weren't searched for again with spin–orbit coupling, so its gap with that may be too wide.", "Spin–orbit coupling narrows the gap in r²SCAN little, if at all. In our tests on such compounds of Pb, Bi or Po, that gap was typically 20 to 30% narrower than HSE06's, which may itself be too wide."]}, "run_times": {"this_property": ["Our DFT code, r²SCAN single point with density of states (24 atoms, 84 k-points, 416-point k-mesh for the density of states): 5.0 min on 16 vCPUs (AMD EPYC)."]}}